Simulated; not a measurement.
{"formula": "CuSi", "space_group": "Immm", "property": "phonon-limited electrical resistivity", "method": {"name": "Harmonic phonons and their coupling to the electrons by linear response in r²SCAN, without spin–orbit coupling, and then the Boltzmann equation, whose result our own script scales to the converged plasma energy", "program": "dft", "known_error": "In our tests it gave 0.35 to 1.6 times the measured resistivities of 37 compounds, and typically 0.85 times."}, "notes": ["The mesh of phonons stands for a supercell 12 Å wide. The electrons' smearing of 0.4 eV, with which the phonons were calculated, can hide a weak charge-density wave. For the sums over the Fermi surface, the phonons and their coupling were interpolated onto a much denser mesh.", "The resistivity that is given without an axis is the inverse of the conductivity's mean over directions, the mean free path is a mean too, and the plasma energy a root mean square.", "In our tests on 20 superconductors, λ in r²SCAN was typically 1.5 times the value inferred from experiment."], "caution": "Some of these results are doubtful; see the notes after them.", "structure": {"cell": {"a": 2.512, "b": 3.641, "c": 12.084}, "sites": [["Cu", "4i", 0, 0, 0.1817], ["Si", "4i", 0, 0, 0.4007]], "relaxed_in": "r²SCAN", "starting_structure": "a calculated one from the Alexandria database"}, "values": {"resistivity_300K_microohm_cm": 7.4, "resistivity_by_axis_300K_microohm_cm": {"a": 6.8, "b": 7.0, "c": 8.8}, "resistivity_rise_300K_percent_per_K": 0.39, "resistivity_77K_microohm_cm": 0.9, "resistivity_of_8nm_wire_along_best_of_three_axes_300K_microohm_cm": 14, "current_weighted_mean_free_path_300K_nm": 17, "drude_lifetime_300K_fs": 15, "electronic_thermal_conductivity_by_wiedemann_franz_300K_W_per_m_K": 98, "plasma_energy_eV": 6.6, "plasma_energy_by_axis_eV": {"a": 6.7, "b": 6.7, "c": 6.3}, "root_mean_square_fermi_speed_1e6_m_per_s": 0.97, "states_of_both_spins_at_fermi_level_per_eV_per_atom": 0.24, "electron_phonon_coupling_lambda": 0.3, "transport_electron_phonon_coupling": 0.3, "phonon_energy_below_which_half_of_the_transport_coupling_lies_meV": 20, "phonon_energy_below_which_half_of_the_resistivity_at_77K_lies_meV": 14}, "ground_state": {"method": "r²SCAN", "program": "dft", "energy_above_hull_meV_per_atom": 127, "magnetic_order": "none"}, "notes_on_the_results": {"notes": ["In μΩ cm, the resistivity is 1207 times the transport coupling, λ_tr, over the square of the plasma energy in eV, times 0.91 for how fully 300 K excites the phonons, and times 0.97 for the rest: the current favours the states that scatter least, and the bands change within kT of the Fermi level. The rise with temperature and the value at 77 K are by Ziman's formula, which at 77 K lay 10 to 80% above the full Boltzmann equation in our tests.", "The wire is a square one along a, the best of three directions at right angles, whose walls scatter every electron diffusely. Wires in other directions may differ: in our two tests on cubic metals, they gave up to 7% more in NiAl, and about twice as much in ReO₃.", "The mean free path isn't scaled to the converged plasma energy, and its convergence with the mesh for the Fermi surface wasn't checked. With an eighth of the points on the mesh for the Fermi surface, the resistivity comes out within 1%, and the wire's differs by under 1%. The full mesh's density of states is within 3% of the converged one. The phonons' own mesh wasn't refined. The phonons were calculated directly at none of the wavevectors that would double the primitive cell, so an instability there could be missed."]}, "run_times": {"this_property": ["r²SCAN single point (4 atoms, 200 k-points): 4 s on 4 vCPUs (Intel Xeon).", "r²SCAN relaxation (4 atoms, 675 k-points, 6 steps): 12 s on 4 vCPUs (Intel Xeon).", "r²SCAN relaxation (4 atoms, 3,840 k-points, 5 steps): 20 s on 16 vCPUs (Intel Xeon).", "r²SCAN DFPT electron–phonon coupling with its ground state, Boltzmann resistivity and Eliashberg equations (4 atoms, 675 k-points, 25-point q-mesh, 12,800-point fine k- and q-mesh): 15 min on 60 vCPUs (Intel Xeon).", "Together these used 15 vCPU-hours."]}}